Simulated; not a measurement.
{"material": "CuZn(110) on ZrN(001) (rock salt structure)", "family": "metal films on conducting carbides and nitrides", "design": {"metal": "CuZn(110)", "substrate": "ZrN(001)"}, "interface": "CuZn(110) on ZrN(001) (rock salt structure)", "metal_structure": "caesium chloride", "model": "A clean film on a clean face, at 0 K. It is strained to a common cell with at least six of its atoms to a layer, and never to a smaller one or a multiple of that, even where the two lattices match, so it usually meets the face at many different sites. The work of adhesion is the work to part them, or twice the metal's surface energy if that is less. The contact angle follows from it by the Young–Dupré equation.", "method": "r²SCAN+rVV10 with PAW at 450 eV, in the DFT code. The learned potential PET-MAD searched for the face's reconstruction and the film's placing, and DFT relaxed the lowest that it found, with the ceramic's lower half held and the film's outer layers rigid. There is no dipole correction. Each material's crystal and surface energy, and an insulator's band edges, were calculated once beforehand, and aren't among this design's timed runs.", "check_against_measurements": {"summary": "The work of adhesion was compared with published wetting, mostly read at second hand (Samsonov 1980, Xiao 1996, Nicholas 1998, Frage 2002, and others). Nearly all is of liquid drops, whose works were divided by 0.78, the median ratio of the liquids' measured tensions to the calculated surface energies. Only six pairs on these crystals were scored, too few for a verdict. Changes between Ag, Cu, Co and Ni on TiN were 0.89 J/m² off, against 1.68 for predicting none. The one change of substrate was 2.7 J/m² off, against a single doubtful angle for Co on ZrN, so the least change is supported only for a change of metal. On TiN and TiC, Ag, Cu, Co and Sn came out 0.5 to 1.2 J/m² too high. Pairs that reacted in the laboratory or were disputed were left out, though some are allowed here, such as Co on TiC. The angle was not scored, and the height is unchecked. Those six are all on the rock salt structure. Two that were found later, Cu on Mo₂C and Ag on Ti₂SnC, were missed by 0.1 and 0.2 J/m². The second was calculated to wet fully, so its value is just twice silver's surface energy. The other structures are unchecked, as are films of Sb, Bi and compounds.", "properties": {"work of adhesion": {"bar": "missed, with an error in a change of 1.30 J/m² where at most 0.45 was allowed, on 4 independent changes where 8 were needed", "least_change_taken_as_resolved": "1.5 J/m²"}}}, "warnings": ["The film is perfectly ordered, and none of its elements is let gather at a face. Its contact angle is only formal."], "work_of_adhesion_J_per_m2": 2.23, "work_to_part_J_per_m2": 2.23, "work_to_part_before_sides_relax_J_per_m2": 3.14, "work_to_part_by_PET_MAD_J_per_m2": 1.51, "contact_angle_degrees": 68, "metal_surface_energy_J_per_m2": 1.61, "ceramic_surface_energy_mean_of_both_faces_J_per_m2": 1.92, "first_layer_above_highest_ceramic_atom_angstrom": 2.45, "first_layer_to_nearest_ceramic_atom": {"Cu–Zr": {"least_angstrom": 2.73, "mean_angstrom": 2.86}, "Cu–N": {"least_angstrom": 2.1, "mean_angstrom": 2.91}, "Zn–Zr": {"least_angstrom": 2.84, "mean_angstrom": 2.97}, "Zn–N": {"least_angstrom": 2.53, "mean_angstrom": 3.13}}, "in_the_top_angstrom_of_a_cell_of_the_bare_face": "1 N and 1 Zr", "area_angstrom2": 94.3, "film_principal_strains": [0.0229, -0.0356], "angle_as_laid_between_film_shortest_in_plane_bond_and_face_shortest_repeat_degrees": 24.4, "k_mesh": [4, 2, 1], "crystals": ["CuZn is indexed in Pm-3m, with a = 2.906 Å, as DFT relaxed it. It started from the Crystallography Open Database's entry 9008814, which PET-MAD relaxed first."], "structure_relaxed_by_PET_MAD": {"cell_angstrom": [[3.237, 6.473, 0.0], [-12.946, 3.237, 0.0], [0.0, 0.0, 26.947]], "elements": ["Zr", "Zr", "Zr", "Zr", "Zr", "Zr", "Zr", "Zr", "Zr", "N", "N", "N", "N", "N", "N", "N", "N", "N", "Zr", "Zr", "Zr", "Zr", "Zr", "Zr", "Zr", "Zr", "Zr", "N", "N", "N", "N", "N", "N", "N", "N", "N", "Zr", "Zr", "Zr", "Zr", "Zr", "Zr", "Zr", "Zr", "Zr", "N", "N", "N", "N", "N", "N", "N", "N", "N", "Zr", "Zr", "Zr", "Zr", "Zr", "Zr", "Zr", "Zr", "Zr", "N", "N", "N", "N", "N", "N", "N", "N", "N", "Zn", "Zn", "Zn", "Zn", "Zn", "Zn", "Zn", "Zn", "Cu", "Cu", "Cu", "Cu", "Cu", "Cu", "Cu", "Cu", "Zn", "Zn", "Zn", "Zn", "Zn", "Zn", "Zn", "Zn", "Cu", "Cu", "Cu", "Cu", "Cu", "Cu", "Cu", "Cu", "Zn", "Zn", "Zn", "Zn", "Zn", "Zn", "Zn", "Zn", "Cu", "Cu", "Cu", "Cu", "Cu", "Cu", "Cu", "Cu", "Zn", "Zn", "Zn", "Zn", "Zn", "Zn", "Zn", "Zn", "Cu", "Cu", "Cu", "Cu", "Cu", "Cu", "Cu", "Cu"], "positions_angstrom": [[-8.092, 4.854, 5.649], [-8.092, 8.091, 5.649], [-4.855, 4.854, 5.649], [-4.855, 8.091, 5.649], [-1.618, 4.854, 5.649], [-4.855, 1.618, 5.649], [-11.328, 4.854, 5.649], [1.618, 4.854, 5.649], [-1.618, 1.618, 5.649], [-9.709, 6.472, 5.5], [-9.709, 9.709, 5.5], [-6.473, 6.472, 5.5], [-9.709, 3.236, 5.5], [-3.236, 6.472, 5.5], [-6.473, 3.236, 5.5], [0.0, 3.236, 5.5], [0.0, 6.472, 5.5], [-3.236, 3.236, 5.5], [-9.71, 3.236, 7.828], [-9.71, 6.473, 7.828], [-6.473, 3.236, 7.828], [-6.473, 6.473, 7.828], [-3.236, 3.236, 7.828], [-3.236, 6.473, 7.828], [0.0, 0.0, 7.828], [0.0, 3.236, 7.828], [0.0, 6.473, 7.828], [-8.091, 4.855, 7.828], [-8.091, 8.091, 7.828], [-4.855, 4.855, 7.828], [-4.855, 8.091, 7.828], [-1.618, 4.855, 7.828], [-4.855, 1.618, 7.828], [-11.328, 4.855, 7.828], [1.618, 4.855, 7.828], [-1.618, 1.618, 7.828], [-8.093, 4.855, 10.101], [-8.1, 8.099, 10.107], [-4.855, 4.856, 10.109], [-4.85, 8.091, 10.108], [-1.614, 4.855, 10.101], [-4.858, 1.621, 10.109], [-11.332, 4.858, 10.11], [1.623, 4.854, 10.11], [-1.607, 1.612, 10.108], [-9.711, 6.474, 10.228], [0.004, 0.0, 10.24], [-6.466, 6.477, 10.216], [-9.707, 3.237, 10.218], [-3.235, 6.475, 10.232], [-6.468, 3.236, 10.231], [0.009, 3.238, 10.229], [0.005, 6.475, 10.218], [-3.236, 3.234, 10.214], [-9.719, 3.25, 12.482], [-9.695, 6.462, 12.514], [-6.497, 3.259, 12.519], [-6.504, 6.498, 12.476], [-3.198, 3.216, 12.47], [-3.205, 6.448, 12.519], [3.242, 6.472, 12.562], [-0.009, 3.248, 12.523], [0.016, 6.465, 12.484], [-8.084, 4.858, 12.319], [-8.093, 8.091, 12.324], [-4.851, 4.856, 12.346], [-4.849, 8.09, 12.369], [-1.616, 4.854, 12.315], [-4.852, 1.622, 12.369], [-11.325, 4.854, 12.373], [1.622, 4.857, 12.374], [-1.608, 1.62, 12.327], [-11.955, 10.842, 15.104], [-12.442, 13.528, 15.294], [-16.233, 12.858, 15.388], [-12.868, 16.283, 15.386], [-16.608, 15.651, 15.31], [-20.879, 14.708, 14.82], [-17.115, 18.346, 15.131], [-8.204, 14.437, 14.798], [-9.693, 9.717, 15.397], [-10.07, 12.657, 15.349], [-14.362, 11.431, 14.526], [-10.503, 15.358, 15.179], [-14.546, 14.547, 14.444], [-18.564, 13.825, 15.155], [-14.739, 17.711, 14.52], [-19.003, 16.518, 15.338], [-9.858, 11.171, 17.358], [-10.252, 14.042, 17.349], [-14.326, 13.176, 17.167], [-10.687, 16.89, 17.174], [-14.746, 15.996, 17.202], [-18.811, 15.128, 17.341], [-18.386, 12.285, 17.164], [-19.217, 17.994, 17.363], [-8.459, 15.826, 17.22], [-12.061, 12.167, 17.356], [-16.157, 11.343, 17.394], [-12.488, 14.973, 17.403], [-16.58, 14.188, 17.401], [-20.618, 13.347, 17.239], [-17.014, 17.005, 17.357], [-8.062, 12.961, 17.148], [-11.863, 10.746, 19.392], [-12.268, 13.578, 19.392], [-16.313, 12.769, 19.392], [-12.672, 16.41, 19.392], [-16.718, 15.601, 19.392], [-20.763, 14.792, 19.392], [-17.122, 18.433, 19.392], [-8.222, 14.387, 19.392], [-9.638, 9.734, 19.392], [-10.042, 12.566, 19.392], [-14.088, 11.757, 19.392], [-10.447, 15.398, 19.392], [-14.493, 14.589, 19.392], [-18.538, 13.78, 19.392], [-14.897, 17.421, 19.392], [-18.943, 16.612, 19.392], [-9.84, 11.15, 21.447], [-10.245, 13.982, 21.447], [-14.29, 13.173, 21.447], [-10.649, 16.814, 21.447], [-14.695, 16.005, 21.447], [-18.741, 15.196, 21.447], [-18.336, 12.364, 21.447], [-19.145, 18.028, 21.447], [-8.424, 15.803, 21.447], [-12.065, 12.162, 21.447], [-16.111, 11.353, 21.447], [-12.47, 14.994, 21.447], [-16.515, 14.185, 21.447], [-20.561, 13.376, 21.447], [-16.92, 17.016, 21.447], [-8.02, 12.971, 21.447]]}, "structure_relaxed_by_DFT": {"cell_angstrom": [[3.237, 6.473, 0.0], [-12.946, 3.237, 0.0], [0.0, 0.0, 26.947]], "elements": ["Zr", "Zr", "Zr", "Zr", "Zr", "Zr", "Zr", "Zr", "Zr", "N", "N", "N", "N", "N", "N", "N", "N", "N", "Zr", "Zr", "Zr", "Zr", "Zr", "Zr", "Zr", "Zr", "Zr", "N", "N", "N", "N", "N", "N", "N", "N", "N", "Zr", "Zr", "Zr", "Zr", "Zr", "Zr", "Zr", "Zr", "Zr", "N", "N", "N", "N", "N", "N", "N", "N", "N", "Zr", "Zr", "Zr", "Zr", "Zr", "Zr", "Zr", "Zr", "Zr", "N", "N", "N", "N", "N", "N", "N", "N", "N", "Zn", "Zn", "Zn", "Zn", "Zn", "Zn", "Zn", "Zn", "Cu", "Cu", "Cu", "Cu", "Cu", "Cu", "Cu", "Cu", "Zn", "Zn", "Zn", "Zn", "Zn", "Zn", "Zn", "Zn", "Cu", "Cu", "Cu", "Cu", "Cu", "Cu", "Cu", "Cu", "Zn", "Zn", "Zn", "Zn", "Zn", "Zn", "Zn", "Zn", "Cu", "Cu", "Cu", "Cu", "Cu", "Cu", "Cu", "Cu", "Zn", "Zn", "Zn", "Zn", "Zn", "Zn", "Zn", "Zn", "Cu", "Cu", "Cu", "Cu", "Cu", "Cu", "Cu", "Cu"], "positions_angstrom": [[-8.092, 4.854, 5.649], [-8.092, 8.091, 5.649], [-4.855, 4.854, 5.649], [-4.855, 8.091, 5.649], [-1.618, 4.854, 5.649], [-4.855, 1.618, 5.649], [-11.328, 4.854, 5.649], [1.618, 4.854, 5.649], [-1.618, 1.618, 5.649], [-9.709, 6.472, 5.5], [-9.709, 9.709, 5.5], [-6.473, 6.472, 5.5], [-9.709, 3.236, 5.5], [-3.236, 6.472, 5.5], [-6.473, 3.236, 5.5], [0.0, 3.236, 5.5], [0.0, 6.472, 5.5], [-3.236, 3.236, 5.5], [-9.71, 3.236, 7.828], [-9.71, 6.473, 7.828], [-6.473, 3.236, 7.828], [-6.473, 6.473, 7.828], [-3.236, 3.236, 7.828], [-3.236, 6.473, 7.828], [0.0, 0.0, 7.828], [0.0, 3.236, 7.828], [0.0, 6.473, 7.828], [-8.091, 4.855, 7.828], [-8.091, 8.091, 7.828], [-4.855, 4.855, 7.828], [-4.855, 8.091, 7.828], [-1.618, 4.855, 7.828], [-4.855, 1.618, 7.828], [-11.328, 4.855, 7.828], [1.618, 4.855, 7.828], [-1.618, 1.618, 7.828], [-8.096, 4.859, 10.095], [-8.102, 8.103, 10.103], [-4.854, 4.856, 10.112], [-4.852, 8.092, 10.112], [-1.611, 4.852, 10.096], [-4.854, 1.62, 10.111], [-11.333, 4.861, 10.111], [1.625, 4.85, 10.111], [-1.605, 1.607, 10.103], [-9.711, 6.474, 10.218], [0.001, 0.001, 10.224], [-6.473, 6.478, 10.203], [-9.71, 3.238, 10.203], [-3.235, 6.474, 10.214], [-6.472, 3.238, 10.214], [0.004, 3.238, 10.219], [0.003, 6.473, 10.203], [-3.234, 3.233, 10.202], [-9.715, 3.255, 12.484], [-9.686, 6.461, 12.536], [-6.501, 3.261, 12.52], [-6.506, 6.495, 12.473], [-3.201, 3.219, 12.469], [-3.202, 6.452, 12.519], [3.24, 6.474, 12.584], [-0.02, 3.251, 12.543], [0.009, 6.458, 12.486], [-8.088, 4.858, 12.278], [-8.1, 8.108, 12.289], [-4.853, 4.857, 12.322], [-4.849, 8.078, 12.334], [-1.616, 4.854, 12.279], [-4.856, 1.635, 12.333], [-11.333, 4.866, 12.332], [1.627, 4.846, 12.334], [-1.604, 1.603, 12.29], [-11.931, 10.877, 15.08], [-12.42, 13.542, 15.247], [-16.232, 12.833, 15.353], [-12.867, 16.316, 15.351], [-16.657, 15.635, 15.261], [-20.862, 14.701, 14.871], [-17.155, 18.298, 15.102], [-8.229, 14.45, 14.861], [-9.693, 9.723, 15.317], [-10.079, 12.662, 15.278], [-14.34, 11.398, 14.459], [-10.504, 15.39, 15.156], [-14.551, 14.566, 14.417], [-18.575, 13.785, 15.14], [-14.766, 17.749, 14.457], [-19.009, 16.496, 15.269], [-9.851, 11.172, 17.299], [-10.243, 14.046, 17.292], [-14.326, 13.171, 17.116], [-10.683, 16.894, 17.136], [-14.749, 15.99, 17.128], [-18.824, 15.121, 17.288], [-18.387, 12.275, 17.126], [-19.221, 17.989, 17.297], [-8.45, 15.838, 17.164], [-12.054, 12.181, 17.304], [-16.156, 11.342, 17.365], [-12.492, 14.97, 17.344], [-16.58, 14.191, 17.346], [-20.624, 13.328, 17.179], [-17.016, 16.989, 17.314], [-8.065, 12.962, 17.091], [-11.866, 10.745, 19.331], [-12.271, 13.577, 19.331], [-16.317, 12.768, 19.331], [-12.675, 16.409, 19.331], [-16.721, 15.6, 19.331], [-20.767, 14.791, 19.331], [-17.126, 18.432, 19.331], [-8.225, 14.386, 19.331], [-9.641, 9.734, 19.331], [-10.046, 12.566, 19.331], [-14.091, 11.757, 19.331], [-10.45, 15.398, 19.331], [-14.496, 14.588, 19.331], [-18.542, 13.779, 19.331], [-14.901, 17.42, 19.331], [-18.946, 16.611, 19.331], [-9.844, 11.15, 21.386], [-10.248, 13.982, 21.386], [-14.294, 13.173, 21.386], [-10.653, 16.814, 21.386], [-14.698, 16.005, 21.386], [-18.744, 15.196, 21.386], [-18.339, 12.364, 21.386], [-19.148, 18.027, 21.386], [-8.428, 15.802, 21.386], [-12.069, 12.161, 21.386], [-16.114, 11.352, 21.386], [-12.473, 14.993, 21.386], [-16.519, 14.184, 21.386], [-20.564, 13.375, 21.386], [-16.923, 17.016, 21.386], [-8.023, 12.97, 21.386]]}, "run_times": ["search of a film's placings with PET-MAD (136 atoms): 59 s on 16 vCPUs (Intel Xeon).", "r²SCAN+rVV10 relaxation of a slab, 5 runs (64 to 136 atoms): 42 to 591 s each on 16 vCPUs (AMD EPYC, Intel Xeon)."]}